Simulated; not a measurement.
{"formula": "YbAuSb", "space_group": "P6_3mc", "property": "Seebeck coefficient against doping and temperature", "of": {"carriers": "holes"}, "method": {"name": "Boltzmann equation at a constant relaxation time, on r²SCAN's bands with spin–orbit coupling", "program": "The DFT code and BoltzTraP2 26.3.1", "known_error": "In our tests on six undoped semimetals at 300 K, it had the wrong sign in four, and missed the measured coefficients by 9 to 177 μV/K. In later tests with the DFT code on ScAs and WSi₂, whose bands overlap by over 1 eV, it had the right signs, and missed their small coefficients by up to 7 μV/K. Our only test on a doped crystal whose bands overlap by over 0.1 eV in r²SCAN was Cu₃SbSe₄, which is really a semiconductor, and there it missed measured coefficients by up to 340 μV/K."}, "notes": ["BoltzTraP2 interpolated the bands from 507 k-points that symmetry leaves distinct, and misses further points near the edges by about 2 meV.", "Each mass is that of one parabolic band with as many holes and the same conductivity or Seebeck coefficient. Those are of the holes alone, and count the undoped crystal's own among them. The Seebeck mass is null where no such band was found.", "The values without an axis are for grains of all orientations side by side.", "While one sign of carrier conducts, the coefficient depends on how the relaxation time changes with energy, and not on its length. The second set of values has scattering in proportion to the density of states, which in doped crystals missed measurements by more, nearly always falling short, and sometimes had the wrong sign. Among undoped semimetals it had the measured sign in CoSi, NbP, NbAs, TaAs and ScAs, but on r²SCAN's bands not in Fe₂VAl.", "Doping only moves the Fermi level in the static crystal's bands, which is crude at 10²¹ per cm³. Phonon drag and polarons are left out, and whether the crystal can be so doped or so heated isn't calculated.", "The remaining notes are on the crystal's structure and ground state.", "A real form can lie above another if it is made at high pressure or temperature. DFT can also misrank two forms, as r²SCAN puts rutile above anatase, and hcp Co above bcc.", "r²SCAN binds trivalent Yb too weakly, by about 0.6 eV for each Yb atom beyond its usual error, and divalent YbCl₂ by 0.4, in our tests against measurement."], "caution": "Some of these results are doubtful; see the notes after them.", "structure": {"cell": {"a": 4.67, "c": 7.652}, "sites": [["Yb", "2a", 0, 0, 0], ["Au", "2b", "1/3", "2/3", 0.1857], ["Sb", "2b", "1/3", "2/3", 0.7774]], "relaxed_in": "r²SCAN", "starting_structure": "a measured one from the Crystallography Open Database"}, "values": {"net_doping_per_cm3": [1e+18, 1e+19, 1e+20, 1e+21], "seebeck_coefficient_microvolt_per_K": {"300 K": [-61, -61, -61, -46], "600 K": [-102, -102, -102, -108], "900 K": [-107, -107, -108, -115]}, "seebeck_coefficient_with_scattering_by_density_of_states_microvolt_per_K": {"300 K": [-37, -37, -39, -73], "600 K": [-71, -71, -72, -81], "900 K": [-72, -72, -73, -81]}, "seebeck_coefficient_by_axis_microvolt_per_K": {"a": {"300 K": [-67, -67, -67, -55], "600 K": [-103, -103, -104, -112], "900 K": [-103, -103, -104, -113]}, "c": {"300 K": [-35, -35, -32, -15], "600 K": [-94, -94, -93, -84], "900 K": [-122, -122, -122, -125]}}, "conductivity_over_relaxation_time_1e18_per_ohm_m_s": {"300 K": [34, 34, 32, 20], "600 K": [54, 54, 53, 41], "900 K": [86, 86, 84, 73]}, "conductivity_over_relaxation_time_by_axis_1e18_per_ohm_m_s": {"a": {"300 K": [43, 42, 39, 23], "600 K": [69, 68, 66, 51], "900 K": [110, 110, 100, 91]}, "c": {"300 K": [18, 18, 17, 14], "600 K": [26, 26, 26, 21], "900 K": [45, 45, 44, 38]}}, "undoped_seebeck_coefficient_microvolt_per_K": {"300 K": -61, "600 K": -102, "900 K": -106}, "undoped_seebeck_coefficient_with_scattering_by_density_of_states_microvolt_per_K": {"300 K": -37, "600 K": -71, "900 K": -72}, "undoped_seebeck_coefficient_by_axis_microvolt_per_K": {"a": {"300 K": -67, "600 K": -103, "900 K": -103}, "c": {"300 K": -35, "600 K": -94, "900 K": -122}}, "undoped_conductivity_over_relaxation_time_1e18_per_ohm_m_s": {"300 K": 34, "600 K": 55, "900 K": 86}, "undoped_conductivity_over_relaxation_time_by_axis_1e18_per_ohm_m_s": {"a": {"300 K": 43, "600 K": 69, "900 K": 110}, "c": {"300 K": 18, "600 K": 26, "900 K": 45}}, "undoped_carriers_of_each_sign_per_cm3": {"300 K": 3.7e+20, "600 K": 8.2e+20, "900 K": 1.6e+21}, "fermi_level_below_the_valence_band_top_eV": {"300 K": [0.24, 0.24, 0.25, 0.32], "600 K": [0.2, 0.2, 0.21, 0.24], "900 K": [0.15, 0.15, 0.15, 0.18]}, "conductivity_mass_in_electron_masses": {"300 K": [0.81, 0.82, 0.88, 2.0], "600 K": [2.4, 2.4, 2.5, 3.8], "900 K": [7.0, 7.0, 7.2, 8.5]}, "seebeck_mass_in_electron_masses": {"300 K": [0.5, 0.5, 0.47, null], "600 K": [1.1, 1.1, 1.1, 1.0], "900 K": [1.9, 1.9, 1.9, 1.9]}, "overlap_of_these_bands_eV": 0.34}, "ground_state": {"method": "r²SCAN", "program": "dft", "energy_above_hull_meV_per_atom": 21, "magnetic_order": "none"}, "notes_on_the_results": {"notes": ["The undoped crystal's own electrons and holes change the coefficient by 10 μV/K or more up to 10²¹ per cm³ at 300 K, up to 10²¹ at 600 K and up to 10²¹ at 900 K, and the second set's often at heavier doping and lower temperature too. Those values, of which some even have their sign reversed, hang on the overlap, and on giving electrons and holes the same relaxation time. r²SCAN can close a real gap.", "The bands have an overlap of 0.34 eV, against an overlap of 0.38 eV without spin–orbit coupling. A narrow gap or an overlap can change much with the method, and these results with it. r²SCAN puts empty f bands too low and filled ones too high, so these results would be unreliable if the narrow f bands of Yb lay near a band edge, which this calculation doesn't tell.", "Within 0.3 eV of their top, the valence bands have maxima at Γ (one valley).", "If the real crystal has a gap, even HSE06 may leave it too narrow or closed, since the structure was relaxed without one, which can move the bonds that set it.", "The undoped values hang on the overlap, and the coefficient above all on the assumption that electrons and holes have the same relaxation time.", "No doping that was calculated gives the coefficient the carriers' own sign, so they have no power factor.", "The remaining notes are on the crystal's structure and ground state.", "The crystal lies 21 meV per atom above another structure of this formula, one from OQMD in space group F-43m.", "r²SCAN puts ytterbium's filled 4f states too high, which often closes a gap. In that functional the crystal's electrons nearly fill whole bands, so the real one may well be a semiconductor.", "Spin–orbit coupling takes the ground state's density of states at the Fermi level from 0.15 to 0.25 per eV per atom."]}, "run_times": {"this_property": ["r²SCAN+SOC single point with band energies, 4 runs (6 atoms, 486 k-points): from 20 s (bands at 30 k-points) to 52 s (bands at 249 k-points) on 16 vCPUs (AMD EPYC), summing to 2.4 min.", "BoltzTraP2, band interpolation and Boltzmann transport (6 atoms, 32 bands, 507 irreducible k-points): 60 s on 4 vCPUs (AMD EPYC).", "BoltzTraP2, band interpolation and search for valleys (6 atoms, 32 bands, 507 irreducible k-points): 34 s on 4 vCPUs (AMD EPYC).", "Together these used 44 vCPU-minutes."]}}